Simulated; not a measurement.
{"formula": "Zr3Ni4", "space_group": "R-3", "property": "relaxed structure and formation energy", "method": {"name": "r²SCAN", "program": "dft", "known_error": "On alloys and other crystals with few anions or none in our tests, it missed measured formation enthalpies by 0.05 eV per atom and volumes by 1.5% on average. Its competing phases and elements may have used any of our builds. Put on one zero, their energies agreed within 0.13 meV per atom in nine of ten, but about one magnetic run in fifty ended in another state."}, "notes": ["A learned potential took the relaxation's first steps, and DFT finished it. No distortion of lower symmetry was looked for, except any that an order of spins or orbitals brings, so the crystal may be unstable against one.", "The hull is built from a list of measured and predicted phases of these elements, in the same method. Most of those were relaxed by a learned potential and then loosely by DFT, which in a few left the potential's cell as it was.", "In our tests the cohesive energies of 22 transition metals missed by 0.4 eV per atom on average, and a compound carries its elements' errors in proportion.", "The states at the Fermi level are averaged over about 0.1 eV.", "A label such as Ni1 counts that element's sites, in the structure's order.", "The formation energy is relative to ω-Zr (lower in r²SCAN than its usual form) and ferromagnetic fcc Ni.", "Our list of phases has no other structure of this formula, so none was compared."], "structure": {"cell": {"a": 11.974, "c": 5.214}, "sites": [["Zr", "18f", 0.0407, 0.214, 0.2281], ["Ni", "3a", 0, 0, 0], ["Ni", "3b", 0, 0, 0.5], ["Ni", "18f", 0.0555, 0.2741, 0.7141]], "relaxed_in": "r²SCAN", "before_relaxation": {"source": "a calculated one from the Alexandria database", "space_group": "R-3", "cell": {"a": 12.097, "c": 5.239}, "sites": [["Zr", "18f", 0.0414, 0.2144, 0.2289], ["Ni", "3a", 0, 0, 0], ["Ni", "3b", 0, 0, 0.5], ["Ni", "18f", 0.0558, 0.274, 0.7153]]}}, "values": {"formation_energy_eV_per_atom": -0.42, "energy_above_hull_meV_per_atom": 32, "cohesive_energy_eV_per_atom": 5.52, "band_gap_eV": 0.0, "states_at_fermi_level_per_eV_per_atom": 0.56, "unenhanced_sommerfeld_coefficient_mJ_per_K2_per_mol_of_atoms": 1.31, "density_g_per_cm3": 7.83, "volume_Å3_per_atom": 15.41, "magnetic_order": "none", "dimensions_of_bonding": 3, "is_polar": false, "nearest_neighbours_Å": {"Zr–Ni": 2.52, "Ni–Ni": 2.61}, "neighbours": {"Zr": "9 Ni at 2.52 to 2.94 Å and 5 Zr (1 at 3.14, 2 at 3.35 and 2 at 3.46 Å)", "Ni1": "2 Ni at 2.61 Å and 6 Zr at 2.64 Å", "Ni2": "8 Ni (2 at 2.61 and 6 at 3.21 Å) and 6 Zr at 2.75 Å", "Ni3": "7 Zr at 2.52 to 2.94 Å and 4 Ni (1 at 2.62, 2 at 2.70 and 1 at 3.21 Å)"}, "lowest_mixture_of_other_formulas": [{"formula": "ZrNi", "space_group": "Cmcm", "share_of_atoms": 0.714, "formation_energy_eV_per_atom": -0.456, "structure_is_from": "the Materials Project"}, {"formula": "ZrNi3", "space_group": "P6_3/mmc", "share_of_atoms": 0.286, "formation_energy_eV_per_atom": -0.441, "structure_is_from": "the Materials Project"}], "energy_above_that_mixture_meV_per_atom": 32}, "notes_on_the_results": {"notes": ["The relaxed crystal is itself among the listed phases, one built by analogy.", "No lower state came from starting with parallel spins."]}, "run_times": {"relaxation_and_ground_state": ["The learned potential PET-OMat, first guess at the structure, which DFT may not use (14 atoms): 12 s on 4 vCPUs (AMD EPYC).", "r²SCAN single point, 2 runs (14 atoms): 12 s (54 k-points, spin-polarised) and 16 s (175 k-points, light settings) on 4 vCPUs.", "r²SCAN single point, 3 runs (14 atoms): from 15 s (175 k-points, spin-polarised, light settings) to 25 s (490 k-points) on 16 vCPUs (Intel Xeon), summing to 57 s.", "r²SCAN relaxation (14 atoms, 175 k-points, 5 steps): 12 s on 16 vCPUs (Intel Xeon).", "r²SCAN single point with band energies (14 atoms, 250 k-points, bands at 192 k-points): 15 s on 16 vCPUs (AMD EPYC).", "Together these used 25 vCPU-minutes."]}}